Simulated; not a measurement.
{"formula": "SrFeRhP2", "space_group": "I-4m2", "property": "electric field gradients and quadrupole couplings", "method": {"name": "r²SCAN", "program": "dft", "known_error": "In our tests on 74 crystals, none a known magnet or with a U, 83 quadrupole couplings lay typically 10% from the measured ones, but small ones can be far off, and in four salts with nearly degenerate d orbitals Fe's Mössbauer splittings were mostly 1.6 to 3 times too large."}, "notes": ["The gradients are for atoms at rest. Vzz is the tensor's principal value of largest size. A coupling is the size of eQVzz/h, for the isotope's tabulated quadrupole moment Q (Stone, IAEA, INDC(NDS)-0833, 2021).", "The gradients are those of the magnetic state, whose order, uneven filling of the orbitals or slight distortion can give a site a gradient or an asymmetry that the structure's symmetry forbids. Where it makes a site's atoms differ, the largest is given. An NQR line leaves out the hyperfine field of that order, which would split it.", "The remaining notes are on the crystal's structure and ground state.", "r²SCAN puts the magnetic metals Cr, Fe and Co too low in energy beside many of their compounds, so one that has been made can seem unstable, most of all where that element is among its competing phases.", "r²SCAN can give a metal moments that are too large, or that the real one lacks, and can choose the wrong order."], "caution": "Some of these results are doubtful; see the notes after them.", "structure": {"cell": {"a": 3.975, "c": 11.474}, "sites": [["Sr", "2a", 0, 0, 0], ["Fe", "2c", 0, 0.5, 0.25], ["Rh", "2d", 0, 0.5, 0.75], ["P", "4e", 0, 0, 0.3514]], "relaxed_in": "r²SCAN", "starting_structure": "a calculated one from the Open Quantum Materials Database"}, "values": {"sites": {"Sr": {"Vzz_1e21_V_per_m2": -2.51, "asymmetry": 0.02, "Vzz_axis": "along c", "isotope": "87Sr", "quadrupole_coupling_size_MHz": 18.5, "highest_NQR_line_MHz": 3.08}, "Fe": {"Vzz_1e21_V_per_m2": 2.65, "asymmetry": 0.21}, "Rh": {"Vzz_1e21_V_per_m2": 4.73, "asymmetry": 0.06}, "P": {"Vzz_1e21_V_per_m2": -1.68, "asymmetry": 0.32}}}, "ground_state": {"method": "r²SCAN", "program": "dft", "energy_above_hull_meV_per_atom": 45, "magnetic_order": "antiferromagnetic"}, "notes_on_the_results": {"notes": ["At Fe, Rh and P, a coarser mesh of k-points may change the gradient by up to a quarter, or by 0.04 × 10²¹ V/m² where it is small."]}, "run_times": {"this_property": ["r²SCAN single point with electric field gradients, 2 runs (10 atoms, spin-polarised): 1.9 min (1,152 k-points) and 3.3 min (2,160 k-points) on 16 vCPUs (AMD EPYC)."]}}